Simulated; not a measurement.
{"formula": "Ag2TeS", "space_group": "P2_1", "property": "Bader charges", "method": {"name": "r²SCAN, with Bader's analysis of the density", "program": "our DFT code", "known_error": "In our tests on over 100 crystals, our DFT code's and VASP's mean charges of an element differed by 0.01 e in the median, and by about 0.3 e at most, in perchlorates, where our DFT code's match a calculation with all the electrons."}, "notes": ["A Bader charge is not an oxidation state: in a salt it's usually smaller, and in an alloy it also counts how the atoms share the space.", "Our own script averages the atoms' charges, and gives any maximum of the density on a bond between two like atoms of a non-metal or metalloid to those atoms.", "The values leave out spin–orbit coupling.", "The remaining notes are on the crystal's structure and ground state.", "r²SCAN puts Cu's and Ag's filled d levels too high, so such a compound's gap is typically 0.6 to 1.1 eV too narrow, and can close."], "caution": "The crystal's structure or ground state is in some doubt; see the notes after the results.", "values": {"mean_charges_e": {"Ag": 0.25, "Te": 0.14, "S": -0.64}, "mean_basin_volumes_Å3": {"Ag": 21.8, "Te": 30.5, "S": 24.0}}, "structure": {"cell": {"a": 4.499, "b": 9.388, "c": 4.676, "beta": 96.56}, "sites": [["Ag", "2a", 0.0813, 0, 0.0902], ["Ag", "2a", 0.1805, 0.7706, 0.6747], ["Te", "2a", 0.5065, 0.6591, 0.1364], ["S", "2a", 0.2479, 0.3706, 0.6246]], "relaxed_in": "r²SCAN", "starting_structure": "a calculated one from the Alexandria database"}, "ground_state": {"method": "r²SCAN", "program": "our DFT code", "energy_above_hull_meV_per_atom": 69, "magnetic_order": "none"}, "notes_on_the_results": {"notes": ["The remaining notes are on the crystal's structure and ground state.", "Another structure of this formula, one from Alexandria in space group Cmc2_1, lies 10 meV per atom below the crystal."]}, "run_times": {"this_property": ["Our DFT code, r²SCAN single point with Bader charges (8 atoms, 210 k-points): 49 s on 4 vCPUs (Intel Xeon)."]}}